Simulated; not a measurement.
{"formula": "CaLaPtGe2", "space_group": "C2/m", "property": "vacancy", "of": {"defect": "Ge vacancy", "site": ["Ge", "4i", 0.4964, 0, 0.1105], "charge": 0}, "method": {"name": "r²SCAN supercell, relaxed in a fixed cell", "program": "dft", "known_error": "In 25 pure metals the vacancy's energy was 0.3 eV from the measured one on average and up to 1.1 eV off; no alloy or metallic compound was checked, and of magnetic compounds only two oxides, whose O vacancies were 0.3 and 0.9 eV too high."}, "notes": ["It is in a supercell of 50 atoms that repeats every 11.1 Å.", "In the compound the chemical potential of Ge is at most its element's, and wherever it is lower, the vacancy costs less by as much.", "An element's sites are numbered in the order in which the structure lists them.", "The values leave out spin–orbit coupling."], "caution": "The crystal's structure or ground state is in some doubt; see the notes after the results.", "structure": {"cell": {"a": 11.084, "b": 4.356, "c": 11.511, "beta": 121.44}, "sites": [["Ca", "4i", 0.1958, 0, 0.1017], ["La", "4i", 0.0548, 0, 0.3469], ["Pt", "4i", 0.25, 0, 0.6874], ["Ge", "4i", 0.3712, 0, 0.4159], ["Ge", "4i", 0.4964, 0, 0.1105]], "relaxed_in": "r²SCAN", "starting_structure": "a calculated one from the Open Quantum Materials Database"}, "values": {"formation_energy_with_its_atom_put_in_its_element_eV": 2.04, "the_same_with_no_atom_moved_eV": 2.33, "element_as": "Ge (space group Fd-3m)", "change_of_net_moment_muB": 0.0}, "ground_state": {"method": "r²SCAN", "program": "dft", "energy_above_hull_meV_per_atom": 0, "magnetic_order": "none"}, "notes_on_the_results": {"notes": ["Of the sites that DFT relaxed, the cheapest is Ge2.", "Relaxing moves the nearest atoms: 1 Pt by 0.29 Å outwards; 1 Ge by 0.02 Å outwards.", "A learned potential (PET-OMat) gave DFT its first guesses, and found no other low minimum by pushing the atoms around this vacancy. Also relaxed: Ge1, 0.01 eV higher (its largest move is Ge's 0.18 Å).", "The remaining notes are on the crystal's structure and ground state.", "The crystal's relaxation moved far from the starting structure."]}, "run_times": {"this_property": ["The learned potential PET-OMat, relaxations of a supercell with a vacancy (49 atoms, 2 defect positions): 41 s on 16 vCPUs (AMD EPYC).", "r²SCAN relaxation in a fixed cell, 3 runs (20 k-points, 5 steps): from 86 s (50 atoms) to 2.0 min (49 atoms) on 16 vCPUs (Intel Xeon), summing to 5.0 min.", "r²SCAN single point, 9 runs: from 23 s (49 atoms, 20 k-points) to 4.1 min (49 atoms, 120 k-points) on 16 vCPUs, summing to 18 min.", "r²SCAN single point (10 atoms, 100 k-points): 24 s on 4 vCPUs (Intel Xeon).", "Together these used 6.4 vCPU-hours.", "Its runs, timed or not, include those on the perfect crystal, but not any shared ones behind its element's energy."]}}